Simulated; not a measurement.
{"formula": "BaSrSb2", "space_group": "P-62m", "property": "orbital make-up of the electronic states", "method": {"name": "r²SCAN+rVV10, with Löwdin's projections of the states", "program": "our DFT code", "known_error": "In our tests on 61 crystals, our DFT code and VASP agreed within 0.05 eV on a centre and 1 point on a share nine times in ten, but another choice of orbitals often changes a share by 10 to 60% of itself, and typically moves a centre by 0.1 eV, or by 0.3 for an early metal's d and 0.7 for a metal's p."}, "notes": ["Our DFT code projects the states on free atoms' orbitals, made orthogonal by Löwdin's method, and our own script averages over energy, so counts and shares are approximate.", "A shell's centre is the mean energy of the middle 80% of its filled states, over all its element's atoms, and its marks are the means around their 10% and 90% points. Its count includes its share of the bonds, so a formally empty shell has one too.", "Energies are from the valence-band top, and states are counted down to −17 eV. A shell may have gaps between its marks, so its centre is a mean and needn't be a level. Weight in a distant band can pull a mark far out, and the centre too.", "The shares of the highest filled and the lowest empty state are means over any states that are degenerate with them. Those within 0.3 eV can differ, since a flatter band nearby can outweigh that state.", "The rest of the states lies in shells that aren't named, such as most elements' outer s, or in no orbital, as between the atoms. Most metals' empty p shells aren't projected on, so their neighbours' counts and shares take in part of that weight.", "The empty d shells of Ba and Sr are projected on for the shares, and not for the counts.", "The d shells of Ba and Sr are wide enough to take in part of the neighbours' states, so their weight in the filled states can be too high.", "These states are calculated without spin–orbit coupling, which would split Ba 5p and Sb 5p.", "The remaining notes are on the crystal's structure and ground state.", "With spin–orbit coupling a gap in r²SCAN+rVV10 is usually too narrow, so it needn't be nearer the real one than the gap without."], "caution": "The crystal's structure or ground state is in some doubt; see the notes after the results.", "structure": {"cell": {"a": 9.018, "c": 6.819}, "sites": [["Ba", "3f", 0.3526, 0, 0], ["Sr", "3g", 0.6843, 0, 0.5], ["Sb", "2e", 0, 0, 0.2154], ["Sb", "4h", "1/3", "2/3", 0.2887]], "relaxed_in": "r²SCAN+rVV10", "starting_structure": "a calculated one from the Open Quantum Materials Database"}, "values": {"filled_shells": {"Ba 5p": {"electrons_per_atom": 6.0, "centre_eV": -13.48, "lower_mark_eV": -13.6, "upper_mark_eV": -13.3}, "Sb 5s": {"electrons_per_atom": 1.8, "centre_eV": -8.52, "lower_mark_eV": -9.7, "upper_mark_eV": -6.8}, "Sb 5p": {"electrons_per_atom": 4.5, "centre_eV": -1.62, "lower_mark_eV": -3.5, "upper_mark_eV": -0.6}}, "shares_within_0.3_eV_of_the_valence_band_top_percent": {"Sb 5p": 74, "Ba 5d": 13, "Sr 4d": 11, "the rest": 2}, "shares_within_0.3_eV_of_the_conduction_band_bottom_percent": {"Sb 5p": 52, "Ba 5d": 19, "Sr 4d": 15, "Sb 5s": 10, "the rest": 5}, "shares_of_the_highest_filled_state_percent": {"Sb 5p": 79, "Ba 5d": 11, "Sr 4d": 9, "the rest": 1}, "shares_of_the_lowest_empty_state_percent": {"Sb 5p": 45, "Ba 5d": 34, "Sb 5s": 13, "Sr 4d": 3, "the rest": 5}}, "ground_state": {"method": "r²SCAN+rVV10", "program": "our DFT code", "energy_above_hull_meV_per_atom": 14, "magnetic_order": "none"}, "notes_on_the_results": {"notes": ["The highest energy at which Ba 5p holds most of the states is −13.40 eV, and the next band begins 3.45 eV above that.", "The remaining notes are on the crystal's structure and ground state.", "In r²SCAN+rVV10, a gap as narrow as this crystal's is often half the real one, or less."]}, "run_times": {"this_property": ["Our DFT code, r²SCAN+rVV10 single point with density of states, 2 runs (12 atoms, 80 k-points, 392-point k-mesh for the density of states): 34 to 40 s each on 16 vCPUs (AMD EPYC).", "Of these, the runs added for the analysis of the shells (methods run: r²SCAN+rVV10) used 11 vCPU-minutes.", "Of these, the runs added for the analysis of the band edges (methods run: r²SCAN+rVV10) used 9.1 vCPU-minutes.", "A calculation may also rest on runs that weren't added for it."]}}